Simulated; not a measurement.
{"property": "adsorption energy", "adsorbate": "EtOH", "adsorbate_name": "ethanol", "adsorbate_formula": "C2H6O", "surface": "a free monolayer of MoS₂", "series": ["Adsorption of water and the alcohols, ROH, on a free monolayer of MoS₂, changing the group R", "Adsorption of ethyl compounds, EtX, on a free monolayer of MoS₂, changing the head group X", "Adsorption of EtOH on layered materials, changing the material"], "definition": "The energy of the slab with one adsorbate, less those of the relaxed clean slab and the free adsorbate, so that a negative one means binding. It has no zero-point, thermal or spin–orbit term.", "method": "Plane-wave PAW DFT, with a dipole correction and Gaussian smearing of 0.01 eV, extrapolated to none. r²SCAN+rVV10 relaxed the slabs at a cutoff of 570 eV with a shifted 2×2 mesh. rev-vdW-DF2, RPBE-D3, HSE06-D3 and ωB97M-V are self-consistent single points on those structures, at 510 eV (570 for ωB97M-V). D3 is the dftd3 library's, with zero damping for RPBE and Becke–Johnson damping for HSE06. The free adsorbate is in a box, at Γ, relaxed from a conformer that the learned potential OrbMol chose. The DFT code's cutoffs are the middle of a smooth edge, and its single points have its search for lower electronic states. The slab's runs have no spin, and that with the adsorbate was tested for a magnetic state.", "slab": "The sheet has the bulk crystal's lattice, and one atom is held so that it can't drift. Its cell has 32 S and 16 Mo, and one adsorbate on one side, which is 0.72 per nm².", "search": "The learned potential PET-MAD with D3 proposed poses from 80 starts and 48 further moves. DFT took a few steps in 10 trials, and went on to relax 4. The search was for the whole molecule, and didn't look for its reactions, whose products may lie much lower. Starts were put in contact, so a barrier may lie between the gas and a structure here.", "known_errors": "Against 9 measured energies of hydrocarbons, N₂ and CO on graphite or graphene, r²SCAN+rVV10 passed our check. It missed them by 0.01 eV on average (3% of their mean), and changes between like cases by 0.02 eV (7%). The other methods' errors in the energies were 6% in rev-vdW-DF2 and 6% in RPBE-D3. No other layered crystal was checked, so this case counts as unchecked. In 76 adsorptions of molecules on silicon and, less often, its oxide and nitride, mostly weak ones, the mean differences from our values corrected to CCSD(T) were 8% (0.05 eV) for r²SCAN+rVV10, 10% for rev-vdW-DF2, 12% for ωB97M-V, 15% for RPBE-D3 and 17% for HSE06-D3. In 70 random cases, two searches that were at least as thorough as this one differed by over 0.05 eV in five (by up to 1.2 eV, or about 50%), and in a sixth only one of them found a minimum with the molecule whole. So a lower structure is missed in a few per cent or more. In 25 cases, 1.3 to 2 times the area moved the energy by 0.02 eV on average (1%), and 0.19 at most. In 27 cases on nine crystalline faces, a slab half as thick again moved it by 0.01 eV on average (1%) and 0.08 at most, but on rutile TiO₂(110) the thickness moved it by up to 0.3 eV (12%).", "adsorption_energy_eV": {"r²SCAN+rVV10": -0.29, "rev-vdW-DF2": -0.28, "RPBE-D3": -0.3, "HSE06-D3": -0.35, "ωB97M-V": -0.33}, "agreement": "The 5 functionals agree on the sign. They span 0.07 eV, or 24% of r²SCAN+rVV10's value.", "in_r²SCAN+rVV10": {"geometry": {"about": "A bond here is a distance within 0.4 Å of the sum of two covalent radii, or 0.3 Å with H.", "binding": "No atom of it is within bonding distance of the surface, and it has no ordinary hydrogen bond.", "pair_that_comes_nearest_to_a_bond_ang": {"adsorbate O to surface S": 3.26}, "height_of_its_lowest_O_over_the_outermost_S_ang": 2.82, "largest_move_in_the_slab_but_for_H_ang": {"S": 0.01}, "shortest_distance_to_its_periodic_images_ang": 9.18}, "parts_of_the_energy_eV": {"straining_the_slab": 0.0, "straining_the_adsorbate": 0.0, "joining_the_two_in_those_shapes": -0.29}, "rVV10's_term_within_the_whole_eV": -0.19, "bader_charges_e": {"net_on_the_adsorbate's_atoms": 0.0}, "dipole_of_the_free_adsorbate_debye": 1.54, "shift_of_the_vacuum_level_on_adsorption_eV": -0.08, "other_relaxed_structures": [{"binding": "No atom of it is within bonding distance of the surface. It donates 1 hydrogen bond.", "energy_from_the_same_zero_eV": -0.28}], "structure": {"about": "In Å, from the slab's nearest atom, with z along the outward normal.", "cell_ang": [[12.693, 0.0, 0.0], [-6.346, 10.992, 0.0], [0.0, 0.0, 24.0]], "adsorbate": ["C -1.29 -3.31 3.63", "C -0.72 -1.97 3.24", "O -1.80 -1.14 2.82", "H -1.81 -3.77 2.78", "H -2.01 -3.20 4.45", "H -0.50 -3.99 3.95", "H -0.19 -1.52 4.08", "H 0.01 -2.09 2.42", "H -1.44 -0.28 2.57"], "nearest_atoms_of_the_slab": ["S 0.00 0.00 0.00", "S 1.59 -2.75 0.00", "S -1.59 -2.75 -0.01", "S -3.18 0.00 0.00", "S -3.17 -5.49 0.00", "S 0.00 -5.49 0.00", "S -1.59 2.75 0.00", "Mo 0.00 -1.83 -1.56", "S -4.76 -2.75 0.00", "Mo -1.59 0.92 -1.56"]}}, "orbital_levels_from_the_vacuum_eV": {"about": "A thin slab's edges differ from a thick crystal's, and may be those of either face. An empty level within 1.2 eV of the vacuum is left out.", "r²SCAN+rVV10": {"clean_slab_over_the_whole_zone": {"highest_filled": -6.16, "lowest_empty": -4.4}, "free_adsorbate": {"highest_filled": -6.51}, "clean_slab_on_the_mesh": {"highest_filled": -6.19, "lowest_empty": -4.34}, "with_the_adsorbate_on_the_mesh": {"highest_filled": -6.1, "lowest_empty": -4.26, "shares_of_those_on_the_adsorbate": [0.01, 0.0]}}, "HSE06": {"clean_slab_over_the_whole_zone": {"highest_filled": -6.38, "lowest_empty": -4.23}, "free_adsorbate": {"highest_filled": -7.46}, "clean_slab_on_the_mesh": {"highest_filled": -6.44, "lowest_empty": -4.16}, "with_the_adsorbate_on_the_mesh": {"highest_filled": -6.38, "lowest_empty": -4.1, "shares_of_those_on_the_adsorbate": [0.0, 0.0]}}}, "runs_below": "They are those on the slab with its adsorbate, and any that ran out of memory. The references' had like inputs, and are left out with their warnings. The first steps were stopped after six on purpose, which the DFT code can call a failure.", "run_times": ["search for poses with the learned potential PET-MAD-S 1.6.0 and D3 (57 atoms): 338 s on 16 vCPUs (Intel Xeon).", "r²SCAN+rVV10 first steps from several poses in the DFT code, 3 runs (57 atoms): 416 to 729 s each on 8 vCPUs (AMD EPYC).", "r²SCAN+rVV10 relaxation, 4 runs (57 atoms): 50 to 430 s each on 8 vCPUs (AMD EPYC).", "r²SCAN+rVV10 single point, 3 runs (57 atoms): 526 to 808 s each on 8 vCPUs (AMD EPYC).", "rev-vdW-DF2 and RPBE single points (57 atoms): 71 s on 8 vCPUs (AMD EPYC).", "HSE06 single point (57 atoms): 20 s on one H200.", "ωB97M-V single point (57 atoms): 38 s on one H200."]}